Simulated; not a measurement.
{"step": "Ir(CH2CHCHCH2)(Cp)* → Ir(CH2CHCCH2)(Cp)* + H*", "covered_by": "O*, 14 in the cell, or 7.7 a nm²", "abbreviations": {"Cp": "cyclopentadienyl, C5H5"}, "face": "Ir(211)", "about": "Part of a network of reactions for the thermal atomic layer deposition of Ir on itself. The slab was cut from the crystal at rev-vdW-DF2's lattice (a = 3.859 Å), and is 8.5 Å thick, with its lowest 50% of atoms held. It has (111) terraces three atoms wide, between (100) steps. In rev-vdW-DF2's tests of this slab with Cl, CO and an adatom, a finer k-mesh than the energies' moved an energy of adsorption by up to 0.008 eV (0.4%), a wider cell (where the site was the same) by 0.009 eV (0.5%), and more held layers by 0.02 eV (1.2%), where the percentages are of those energies' mean size.", "method": "Plane-wave PAW DFT in our DFT code. rev-vdW-DF2 made the structures and vibrations, from starts that learned potentials proposed, and r²SCAN+rVV10, optB88-vdW and RPBE are single points on those structures. optB88-vdW is close kin to rev-vdW-DF2, so their agreement shows little. RPBE has no dispersion, so it binds large fragments too weakly, to the slab and to each other. A star marks what is adsorbed. Energies are electronic, with no zero-point energy unless they say so. PET-MAD ran with D3 dispersion. The slab is Ir120, with its lowest 60 atoms held, in a cell of 1.82 nm² by 27.5 Å, with a dipole correction. Its k-mesh is 2×2 shifted for structures and 2×2 shifted for energies, which are extrapolated from a Gaussian smearing of 0.2 eV. Each energy had a search for lower electronic states. rev-vdW-DF2's also tested for a magnet, and the other methods have spin only where it found one. In a bond or a structure the slab's atoms are marked (s) and the layer's (l), and z is from the slab's highest atom under the layer alone. Atoms count as bonded within 1.22 times the sum of their covalent radii plus 0.1 Å, and hollows of different stacking aren't told apart. Wavenumbers are with the slab held still, so by the reduced mass the stretch of a bond to one of its atoms is too low, by up to about half where that atom is much the lighter. The layer is held still too, so the stretch of a heavy atom's bond to one of its light atoms can be several times too low. The layer's copies are spectators, and whatever the equation names is added to them. Every structure has that same count, which stay whole on the slab but are arranged anew, and its energy is taken against the layer alone, as its own search arranged it, which needn't be the lowest way. What is added can squeeze the spectators into the rest of a small cell, which can cost more than on a wide face at this coverage. Only a metal atom that is added, bare or in a complex, may bond to spectators, and not if one of its ligands is their like. Any other bond to one counts as another species, and so as another step. Whether such a layer would form, or last at a process's temperature, isn't tested here. Each reactant and product is at its lowest found, in a cell of its own with the whole layer. But Ir(CH2CHCHCH2)(Cp)* was sought by landing the free molecule, so a lower form may lie behind a barrier. A path may pass through such a form, and the values still count from the given one.", "the_layer_alone_in_rev-vdW-DF2": {"copies_by_their_bonds": {"O to 2 Ir": 10, "O to 3 Ir": 4}}, "search": "The learned potential PET-MAD began 18 scans and 40 guesses with the bonds half made, tried tops in 80 further arrangements of the spectators, and refined the lowest. A further search put DFT's top on the clean face among the spectators. DFT tried only the lowest few paths, and a lower one may exist. Moves between sites, of the spectators too, are taken to be faster than the step.", "known_errors": ["Against 15 barriers of small molecules on Ru, Rh, Ir and NiAl, derived from measurements (three are those of functionals that match molecular beams, one of them RPBE), the mean absolute error was 0.41 eV (46% of the mean size) in rev-vdW-DF2, 0.50 (55%) in r²SCAN+rVV10, 0.35 (39%) in optB88-vdW and 0.16 (18%) in RPBE. On average rev-vdW-DF2 put the 7 from the gas 0.56 eV (77%) too low, the 5 splittings on the surface 0.29 eV (31%) too low and the 3 recombinations 0.28 eV (22%) too high. In rev-vdW-DF2, 29 differences between them of over 0.2 eV (0.87 on average) were 58% off, and 86% had the right sign. So rev-vdW-DF2 missed our pass mark (0.2 eV and 25%, with differences under 50% off and 85% right in sign). RPBE met it. Trends between faces are barely tested. No measured case had a halogen, a precursor or a large ligand, or was on Mo or a silicide.", "In all 26 whole reactions that were checked against tabulated enthalpies (of metal halides, carbonyls and RuO₄), all four methods put the way from the gaseous precursor to the film too far uphill, by a mean 1.6 to 1.9 eV a molecule (47% to 57% of the mean size). Their spread doesn't show this error, and how it's shared among the steps is unknown.", "That check is of clean faces. Among spectators only two values were checked, water's binding among O on Ru and CO's barrier to burning among O on Rh (with 0.44 of a layer, against the measured 0.5), and the mean absolute error was 0.18 eV (20% of the mean size) in rev-vdW-DF2, 0.33 (37%) in r²SCAN+rVV10, 0.18 (21%) in optB88-vdW and 0.27 (30%) in RPBE. These are too few for a pass.", "A lower arrangement may exist. A fragment that is no step's reactant has seldom had such a start.", "Of 161 random states and tops on covered faces, a search twice as long from another seed found one lower by over 0.1 eV for 29 (18%), by 1.12 eV at most, and only a higher one for 25. It found one for 1 of the 2 that had none.", "In 14 random cases with no spin in the narrower cells, VASP's r²SCAN+rVV10 gave the saddles' heights over their two ends within 0.008 eV of this program's on average (1.0% of their mean size), and 0.04 eV at worst."], "outcome": "The top is a saddle that was converged on DFT's forces, with a negative curvature along its mode. DFT relaxations from its two sides gave the structures before and after it. Those could stop at 0.05 eV/Å, so either may be a shelf and no true minimum.", "top_above_the_reactants_eV": {"covered": {"rev-vdW-DF2": 1.38, "r²SCAN+rVV10": 1.44, "optB88-vdW": 1.47, "RPBE": 1.38, "range": "0.09 eV, 6% of their mean size (0.09 eV without RPBE)"}, "clean": {"rev-vdW-DF2": 0.28, "r²SCAN+rVV10": 0.33, "optB88-vdW": 0.25, "RPBE": 0.28}}, "top_above_the_free_molecule_eV": {"covered": {"rev-vdW-DF2": -0.95, "r²SCAN+rVV10": -1.6, "optB88-vdW": -0.89, "RPBE": 1.95, "range": "3.55 eV, 263% of their mean size (0.71 eV without RPBE)", "signs": "differ, but only by RPBE's"}, "clean": {"rev-vdW-DF2": -4.18, "r²SCAN+rVV10": -4.78, "optB88-vdW": -4.05, "RPBE": -1.56}}, "rise_of_the_top_from_the_clean_face_eV": {"rev-vdW-DF2": 3.22, "r²SCAN+rVV10": 3.18, "optB88-vdW": 3.15, "RPBE": 3.51, "range": "0.36 eV, 11% of their mean size (0.07 eV without RPBE)", "signs": "agree"}, "entrance": "PET-MAD pressed the molecule through the layer onto the slab and lifted it off in several ways, and DFT relaxed only the highest point of the lowest one or two, with the height of its centre held and springs that keep its bonds from stretching far, which can raise it. A point whose layer then moved by over 0.8 Å is passed over, so the easiest way in may be lower. It lay 2.5 Å from the slab, and at -0.17 eV against the free molecule in rev-vdW-DF2. So no clear barrier over the gas was seen, but the potential may hide one further in. In rev-vdW-DF2 it takes 0.8 eV/Å to hold it there, so it's on a steep slope, and the top lies elsewhere. The layer moved by up to 0.3 Å in that relaxation, so a point further in may lie higher.", "rates": {"about": "By transition-state theory, at kT/h over the highest in free energy of the top and the two sides, with no tunnelling, diffusion or count of equivalent paths. Where two fragments meet, a constant is per site, and is to be multiplied by both coverages. The adsorbate's atoms vibrate harmonically on a rigid slab, with imaginary modes and those under 50 cm⁻¹ raised to that, which understates the entropy of what is loosely bound. They leave out the layer's own vibrations and the entropy of its arrangements. The products apart have no energy here, so no rise to them is counted.", "°C": [200, 300, 400], "forward": {"rev-vdW-DF2_zero_point_change_to_the_top_eV": -0.14, "rev-vdW-DF2_prefactor_over_the_top_at_300_°C_per_s": "4.2e+12", "log10_rate_constant_per_s": {"rev-vdW-DF2": [-0.6, 1.7, 3.4], "r²SCAN+rVV10": [-1.2, 1.2, 3.0], "optB88-vdW": [-1.5, 1.0, 2.8], "RPBE": [-0.6, 1.8, 3.4], "range": [0.9, 0.8, 0.6], "range_without_RPBE": [0.9, 0.7, 0.6]}}, "from_the_gas": {"about": "Of an ideal gas that is trapped at every collision, and then either leaves or takes this step, on 15 sites a nm². It assumes a free way to where the path begins, which may be a ready hole in the layer, so the real chance may be orders of magnitude lower.", "collisions_per_site_and_s_at_10_Pa": [4600.0, 4200.0, 3800.0], "log10_chance_per_collision_if_the_way_in_is_free": {"rev-vdW-DF2": [0.0, 0.0, 0.0], "r²SCAN+rVV10": [0.0, 0.0, 0.0], "optB88-vdW": [0.0, 0.0, 0.0], "RPBE": [-26.5, -22.9, -20.3], "range": [26.5, 22.9, 20.3], "range_without_RPBE": [0.0, 0.0, 0.0]}}}, "in_rev-vdW-DF2": {"apart": {"Ir(CH2CHCHCH2)(Cp)*": "Ir to 3 Ir; C to 1 Ir (×2)"}, "along_the_path": {"before": {"eV_against_the_top_on_the_structures_mesh": -0.29, "parting_C5–H6_Å": 1.12, "bonded": "Ir to 3 Ir; C to 1 Ir (×2)"}, "top": {"eV_against_the_top_on_the_structures_mesh": 0.0, "parting_C5–H6_Å": 1.5, "bonded": "Ir to 3 Ir; C to 2 Ir; H to 1 Ir; C to 1 Ir"}, "after": {"eV_against_the_top_on_the_structures_mesh": -0.39, "parting_C5–H6_Å": 2.36, "bonded": "Ir to 3 Ir; C to 2 Ir; H to 1 Ir; C to 1 Ir"}}, "at_the_top": {"bonds_to_the_slab_Å": {"Ir1–Ir(s)": [2.68, 2.76, 2.89], "C5–Ir(s)": [2.1, 2.14], "H6–Ir(s)": [1.66], "C7–Ir(s)": [2.15]}, "own_bonds_Å": {"Ir1–C2": 2.21, "C2–C5": 1.48, "C5–C7": 1.45, "Ir1–C9": 2.14, "C7–C9": 1.49, "Ir1–C12": 2.32, "Ir1–C14": 2.36, "C12–C14": 1.43, "Ir1–C16": 2.25, "C14–C16": 1.43, "Ir1–C18": 2.19, "C16–C18": 1.45, "Ir1–C20": 2.23, "C12–C20": 1.43, "C18–C20": 1.44}, "bader_charge_e": 0.52, "bader_charges_e": {"Ir1": 0.45, "C2": -0.08, "C5": -0.21, "C7": -0.07, "C9": -0.09, "C12": -0.06, "C14": -0.05, "C16": -0.07, "C18": -0.09, "C20": -0.07}, "work_function_eV": {"the_layer_alone": 6.82, "with_it": 5.13}, "wavenumbers_cm-1": "767i 55 69 88 105 120 131 191 272 286 296 322 330 337 422 443 525 539 556 580 664 747 788 799 804 808 815 846 857 879 909 915 940 979 994 1001 1035 1042 1066 1069 1099 1104 1126 1210 1235 1329 1330 1336 1392 1403 1413 1431 1899 2908 2950 3018 3054 3072 3138 3147 3156 3167 3186", "to_the_nearest_spectators_Å": ["H8–O(l) 2.10", "H15–O(l) 2.42", "H4–O(l) 2.47"], "structure_Å": "Ir1 0.00 0.00 1.93; C2 -0.34 2.15 2.32; H3 -0.25 2.28 3.41; H4 -1.33 2.46 1.98; C5 0.80 2.71 1.57; H6 1.33 4.11 1.49; C7 2.04 1.98 1.77; H8 3.01 2.45 1.62; C9 1.88 0.77 2.62; H10 2.69 0.05 2.50; H11 1.75 1.02 3.69; C12 -0.54 -2.18 2.54; H13 -0.10 -3.07 2.11; C14 -1.77 -1.56 2.13; H15 -2.43 -1.92 1.35; C16 -1.97 -0.40 2.94; H17 -2.82 0.27 2.86; C18 -0.89 -0.34 3.90; H19 -0.78 0.39 4.69; C20 -0.01 -1.43 3.63; H21 0.91 -1.67 4.16; Ir(s) -0.80 -0.31 -0.83; Ir(s) 1.08 1.42 -0.07; Ir(s) 1.55 -1.19 -0.01; Ir(s) 0.54 4.18 0.03; O(l) 4.46 2.12 0.13; O(l) -4.72 -1.12 1.33; O(l) -2.73 3.41 0.17"}}, "notes": ["The two faces' tops are bound in unlike ways, so their difference includes a change of path.", "In RPBE the reactant lies above the free molecule at this structure, so barriers and rates from that state mean little there."], "run_times": ["a search for a fragment's layers with the learned potential PET-MAD (158 atoms): 4,424 s on 16 vCPUs (AMD EPYC).", "anneals by molecular dynamics, and relaxations with a learned potential, and not DFT (134 atoms): 85 s on one shared H100.", "relaxations with a learned potential, and not DFT (134 atoms): 1 s on one shared H100.", "rev-vdW-DF2 relaxation of a slab in our DFT code, 4 runs (134 atoms): 183 to 268 s each on 16 vCPUs (AMD EPYC, Intel Xeon).", "rev-vdW-DF2 single point on a slab in our DFT code, with a search for lower electronic states, 4 runs (134 to 155 atoms): 111 to 935 s each on 16 vCPUs (AMD EPYC, Intel Xeon).", "a search for a fragment's poses with the learned potential PET-MAD (141 atoms): 1,799 s on 16 vCPUs (AMD EPYC).", "a search for a step's saddles with the learned potential PET-MAD, 3 runs (141 to 155 atoms): 617 to 3,845 s each on 16 vCPUs (AMD EPYC, Intel Xeon).", "a search for a fragment's poses among spectators with the learned potential PET-MAD (155 atoms): 1,572 s on 16 vCPUs (Intel Xeon).", "rev-vdW-DF2 search for a saddle and its ends in our DFT code, with the learned potential PET-MAD choosing the steps (155 atoms): 6,221 s on 16 vCPUs (Intel Xeon).", "r²SCAN+rVV10 single point on a slab in our DFT code, with a search for lower electronic states, 2 runs (134 to 155 atoms): 309 to 823 s each on 16 vCPUs (AMD EPYC, Intel Xeon).", "optB88-vdW single point on a slab in our DFT code, with a search for lower electronic states, 2 runs (134 to 155 atoms): 301 to 332 s each on 16 vCPUs (Intel Xeon).", "RPBE single point on a slab in our DFT code, with a search for lower electronic states, 2 runs (134 to 155 atoms): 85 to 224 s each on 16 vCPUs (AMD EPYC, Intel Xeon).", "rev-vdW-DF2 force constants of an adsorbate by finite differences in our DFT code, 4 runs (155 atoms): 1,409 to 5,588 s each on 16 vCPUs (AMD EPYC, Intel Xeon)."]}